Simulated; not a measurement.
{"formula": "LaAu4Ga4", "space_group": "P4_2/nmc", "property": "electric field gradients and quadrupole couplings", "method": {"name": "r²SCAN", "program": "dft", "known_error": "These runs use's own PAW data, which differ from the ground state's."}, "notes": ["The gradients are for atoms at rest. Vzz is the tensor's principal value of largest size. A coupling is the size of eQVzz/h, for the isotope's tabulated quadrupole moment Q (Stone, IAEA, INDC(NDS)-0833, 2021).", "Spin–orbit coupling is left out, which can move the gradients at and beside Au. In our tests it moved some heavy elements' by next to nothing, and Bi's in Bi₂Se₃ by over half."], "caution": "Some of these results are doubtful; see the notes after them.", "structure": {"origin_choice": 2, "cell": {"a": 6.309, "c": 8.862}, "sites": [["La", "2a", 0.75, 0.25, 0.75], ["Au", "8g", 0.25, 0.0285, 0.5666], ["Ga", "8g", 0.25, 0.0302, 0.8584]], "relaxed_in": "r²SCAN", "starting_structure": "a calculated one from the Alexandria database"}, "values": {"sites": {"La": {"Vzz_1e21_V_per_m2": -7.37, "asymmetry": 0.0, "isotope": "139La", "quadrupole_coupling_size_MHz": 36.7, "highest_NQR_line_MHz": 7.87}, "Au": {"Vzz_1e21_V_per_m2": -8.75, "asymmetry": 0.62, "Vzz_axis": "at 52° to its shortest bond (to Ga)", "isotope": "197Au", "quadrupole_coupling_size_MHz": 116, "highest_NQR_line_MHz": 61.5}, "Ga": {"Vzz_1e21_V_per_m2": 2.28, "asymmetry": 0.33, "isotope": "69Ga", "quadrupole_coupling_size_MHz": 9.41, "highest_NQR_line_MHz": 4.79}}}, "ground_state": {"method": "r²SCAN", "program": "dft", "energy_above_hull_meV_per_atom": 55, "magnetic_order": "none"}, "notes_on_the_results": {"notes": ["At Au, a coarser mesh of k-points changes the gradient by 5%.", "By Löwdin's projections in the DFT code, Au's d orbitals hold 9.58 electrons, and dxy + dx²−y² − (dxz + dyz)/2 − dz² is +0.06, with z along the axis of Vzz. These counts move charge from anions to cations, so they compare only between sites with like neighbours, and to about 0.03 electron. A positive imbalance makes Vzz more positive, but uneven p orbitals, which aren't counted, often outweigh it.", "The gradient at Au is less sure than the known error says. Those of linear gold(I) were 11 to 38% too small, and those of square-planar gold(III) up to 1.9 mm/s off, most of all where the measured one is near zero.", "At La and Ga, a coarser mesh of k-points may change the gradient by up to a quarter, or by 0.04 × 10²¹ V/m² where it is small."]}, "run_times": {"this_property": ["r²SCAN single point with electric field gradients (18 atoms, 490 k-points): 1.9 min on 4 vCPUs (Intel Xeon).", "r²SCAN single point with electric field gradients on a coarser k-mesh as a check (18 atoms, 256 k-points): 88 s on 4 vCPUs (Intel Xeon).", "r²SCAN single point (18 atoms, 256 k-points): 18 s on 16 vCPUs (Intel Xeon).", "Together these used 18 vCPU-minutes."]}}